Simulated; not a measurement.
{"formula": "SmMo2SbO9", "space_group": "C2/c", "property": "band gap under pressure", "method": {"name": "r²SCAN, from cells of slightly less and more volume with the shape and atoms relaxed, at 0 K", "program": "our DFT code", "known_error": "In our tests of r²SCAN on nine mostly stiff crystals without moments, the gap's dE/d ln V was on average 1.0 eV from the measured one and its dE/dP 7 meV per GPa, though a soft crystal's error per GPa can be many times that; none of those tests used our PAW files with 4f in the core."}, "notes": ["With 4f held in the core, the band edges are those of the other electrons, and the real crystal may have a 4f level between them.", "The slopes leave out spin–orbit coupling, which can change them.", "The remaining notes are on the crystal's structure and ground state.", "Sm is calculated as trivalent, with its 4f electrons held in the core, so their moment and levels are left out. Its PAW file is pslibrary's, regenerated with an added f projector that was set by agreement with VASP.", "Sm's empty 4f level may really lie below the conduction band, and narrow the gap.", "The gap in r²SCAN is usually too narrow, unless a real 4f level lies inside it.", "The ground state's values with spin–orbit coupling are our DFT code's without it, plus the changes that VASP finds in r²SCAN, since our DFT code can't add it with our PAW files that hold 4f electrons in the core."], "structure": {"cell": {"a": 13.029, "b": 14.312, "c": 10.843, "beta": 123.77}, "sites": [["Sm", "4e", 0, 0.1249, 0.25], ["Sm", "4e", 0, 0.6729, 0.25], ["Mo", "8f", 0.1541, 0.1058, 0.0274], ["Mo", "8f", 0.247, 0.1877, 0.6969], ["Sb", "8f", 0.1347, 0.4843, 0.536], ["O", "8f", 0.0183, 0.4426, 0.6001], ["O", "8f", 0.0798, 0.0159, 0.9001], ["O", "8f", 0.0846, 0.2122, 0.9385], ["O", "8f", 0.1208, 0.262, 0.277], ["O", "8f", 0.1385, 0.0869, 0.1771], ["O", "8f", 0.1411, 0.1632, 0.5094], ["O", "8f", 0.18, 0.2672, 0.7556], ["O", "8f", 0.189, 0.4084, 0.9254], ["O", "8f", 0.2089, 0.4211, 0.1985]], "relaxed_in": "r²SCAN", "starting_structure": "a calculated one from the Materials Project"}, "values": {"gap_slope_with_pressure_meV_per_GPa": -39.1, "gap_slope_with_log_volume_eV": 1.88, "least_direct_gap_slope_with_log_volume_eV": 1.93, "hydrostatic_bulk_modulus_GPa": 48.1}, "ground_state": {"method": "r²SCAN", "program": "our DFT code", "energy_above_hull_meV_per_atom": 0, "band_gap_eV": 3.48, "band_gap_with_spin_orbit_eV": 3.47, "magnetic_order_without_4f_moments": "none"}, "notes_on_the_results": {"notes": ["With 2% less and more volume (steps of 0.02 in ln V), and the shape and atoms relaxed, the pressure changes by +0.99 and −0.93 GPa, which is a bulk modulus of 48.1 GPa. Each 1% of volume changes a by 0.18%, b by 0.37% and c by 0.32%, and the angles too.", "The r²SCAN gap changes by −36 meV when squeezed and by +39 meV when stretched, so dE/d ln V is 1.88 eV and dE/dP is −39.1 meV per GPa.", "The least direct gap changes by −38 meV when squeezed and by +39 meV when stretched, so its dE/d ln V is 1.93 eV and its dE/dP is −40.1 meV per GPa."]}, "run_times": {"this_property": ["Our DFT code, r²SCAN relaxation in a fixed cell, 9 runs (52 atoms, 48 k-points): from 38 s (5 steps) to 2.6 min (6 steps) on 16 vCPUs, summing to 16 min.", "Our DFT code, r²SCAN single point with band energies, 3 runs (52 atoms, bands at 47 k-points): from 48 s (12 k-points) to 75 s (18 k-points) on 16 vCPUs (Intel Xeon), summing to 3.0 min.", "Together these used 5.2 vCPU-hours."]}}